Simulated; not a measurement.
{"formula": "ZrTi2C2", "space_group": "R-3m", "property": "Bader charges", "method": {"name": "r²SCAN, with Bader's analysis of the density", "program": "our DFT code", "known_error": "In our tests on over 100 crystals, our DFT code's and VASP's mean charges of an element differed by 0.01 e in the median, and by about 0.3 e at most, in perchlorates, where our DFT code's match a calculation with all the electrons."}, "notes": ["A Bader charge is not an oxidation state: in a salt it's usually smaller, and in an alloy it also counts how the atoms share the space.", "Our own script averages the atoms' charges, and gives any maximum of the density on a bond between two like atoms of a non-metal or metalloid to those atoms.", "Electrons between the atoms, as in an electride, count as an atom's unless the density has a maximum there."], "structure": {"cell": {"a": 3.184, "c": 22.965}, "sites": [["Zr", "3a", 0, 0, 0], ["Ti", "6c", 0, 0, 0.2246], ["C", "6c", 0, 0, 0.3973]], "relaxed_in": "r²SCAN", "starting_structure": "a calculated one from the Alexandria database"}, "values": {"mean_charges_e": {"Zr": 1.86, "Ti": 1.15, "C": -2.08}, "mean_basin_volumes_Å3": {"Zr": 11.5, "Ti": 13.6, "C": 14.2}}, "ground_state": {"method": "r²SCAN", "program": "our DFT code", "energy_above_hull_meV_per_atom": 96, "magnetic_order": "none"}, "run_times": {"this_property": ["Our DFT code, r²SCAN single point with Bader charges (5 atoms, 1,728 k-points): 11 s on 4 vCPUs (AMD EPYC)."]}}